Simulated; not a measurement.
{"formula": "Y2RuIrAl", "space_group": "Imm2", "property": "Mössbauer parameters", "of": {"nucleus": "99Ru"}, "method": {"name": "r²SCAN", "program": "dft", "known_error": "In our tests its isomer shifts missed 11 measured ones by 0.06 mm/s on average, of a range of 1.9."}, "notes": ["The parameters are for atoms at rest. Velocities are for the γ ray of 89.4 keV. The coupling is eQVzz, for the excited level's tabulated quadrupole moment Q of +231 mb (Stone, IAEA, INDC(NDS)-0833, 2021).", "The isomer shift is against Ru metal, from the density at the nucleus by a straight line that is fitted to the measured shifts of 11 sites. Four of those are complex ions, which we calculated in salts of our own choice. We haven't compared this nucleus's calculated couplings with measured ones.", "Spin–orbit coupling is left out, which can move the gradients at and beside Ir. In our tests it moved some heavy elements' by next to nothing, and Bi's in Bi₂Se₃ by over half."], "structure": {"cell": {"a": 4.007, "b": 8.531, "c": 5.866}, "sites": [["Y", "4d", 0, 0.2985, 0], ["Ru", "2a", 0, 0, 0.2663], ["Ir", "2a", 0, 0, 0.7384], ["Al", "2b", 0, 0.5, 0.5048]], "relaxed_in": "r²SCAN", "starting_structure": "a calculated one from the Open Quantum Materials Database"}, "values": {"sites": {"Ru": {"isomer_shift_mm_per_s": -0.02, "quadrupole_coupling_mm_per_s": -1.22, "Vzz_1e21_V_per_m2": -15.8, "asymmetry": 0.29, "Vzz_axis": "along c (towards a neighbouring Ir)"}}}, "ground_state": {"method": "r²SCAN", "program": "dft", "energy_above_hull_meV_per_atom": 0, "magnetic_order": "none"}, "notes_on_the_results": {"notes": ["By Löwdin's projections, Ru's d orbitals hold 7.63 electrons, and dxy + dx²−y² − (dxz + dyz)/2 − dz² is +0.11, with z along the axis of Vzz. These counts move charge from anions to cations, so they compare only between sites with like neighbours, and to about 0.03 electron. A positive imbalance makes Vzz more positive, but uneven p orbitals, which aren't counted, often outweigh it."]}, "run_times": {"this_property": ["r²SCAN single point with electric field gradients (5 atoms, 4,000 k-points): 19 s on 16 vCPUs (AMD EPYC).", "r²SCAN single point with electric field gradients (5 atoms, 1,944 k-points): 40 s on 4 vCPUs (AMD EPYC).", "r²SCAN single point (5 atoms, 864 k-points): 24 s on 4 vCPUs (AMD EPYC).", "Together these used 9.3 vCPU-minutes."]}}